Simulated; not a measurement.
{"step": "SiH3I* → SiH2I* + H*", "face": "CoSi₂(111)", "about": "Part of a network of reactions for the thermal atomic layer deposition of CoSi2 on itself. The slab was cut from the crystal at rev-vdW-DF2's lattice (a = 5.349 Å), and is 10.7 Å thick, with its lowest 50% of atoms held and Si outermost. In rev-vdW-DF2 it had the lowest surface energy of 18 endings of 9 low-index faces that aren't polar, each in its smallest cell, at chemical potentials midway between those of the film's equilibria with its two neighbouring solids. In rev-vdW-DF2's tests of this slab with Cl, CO and an adatom, a finer k-mesh than the energies' moved an energy of adsorption by up to 0.02 eV (1.6%), a wider cell (where the site was the same) by 0.01 eV (1.2%), and more held layers by 0.09 eV (7.5%), where the percentages are of those energies' mean size.", "method": "Plane-wave PAW DFT in our DFT code. rev-vdW-DF2 made the structures and vibrations, from starts that learned potentials proposed, and r²SCAN+rVV10, optB88-vdW and RPBE are single points on those structures. optB88-vdW is close kin to rev-vdW-DF2, so their agreement shows little, and RPBE has no dispersion, so it binds large fragments too weakly. A star marks what is adsorbed. Each fragment is alone in its cell on a clean face, where a film that grows is crowded and rough. Energies are electronic, with no zero-point energy unless they say so. The slab is Co36Si72, with its lowest 54 atoms held, in a cell of 1.12 nm² by 30 Å, with a dipole correction. Its k-mesh is 2×2 shifted for structures and 3×3 shifted for energies, which are extrapolated from a Gaussian smearing of 0.2 eV. Each energy had a search for lower electronic states. rev-vdW-DF2's also tested for a magnet, and the other methods have spin only where it found one. Wavenumbers are with the slab held still, so by the reduced mass the stretch of a bond to one of its atoms is too low, by up to about half where that atom is much the lighter. Reactants and products are each at their lowest found, and apart, from runs that aren't among those timed here. For a metal complex that any cycle doses, a whole silane, H2, O2, O3 and N2O, that is only among the forms in which it lands from the gas. Free molecules and solids were relaxed in rev-vdW-DF2 too, in cells and meshes of their own, and each method has one cutoff for them and the slab. Atoms count as bonded within 1.22 times the sum of their covalent radii plus 0.1 Å, and hollows of different stacking aren't told apart.", "search": "The learned potential PET-MAD began 18 scans and 40 guesses with the bonds half made, and refined the lowest, which it also tried at 24 other places. Another learned potential climbed from 32 copies of the lowest tops. DFT tried 4 of the lowest paths, and a lower one may exist. Moves between sites and conformers are taken to be faster than the step. One calculator jumped between all these structures, which is the likely cause of any warning on its trajectory's energy.", "known_errors": ["Against 15 barriers of small molecules on Ru, Rh, Ir and NiAl, derived from measurements (three are those of functionals that match molecular beams, one of them RPBE), the mean absolute error was 0.41 eV (46% of the mean size) in rev-vdW-DF2, 0.50 (55%) in r²SCAN+rVV10, 0.35 (39%) in optB88-vdW and 0.16 (18%) in RPBE. On average rev-vdW-DF2 put the 7 from the gas 0.56 eV (77%) too low, the 5 splittings on the surface 0.29 eV (31%) too low and the 3 recombinations 0.28 eV (22%) too high. In rev-vdW-DF2, 29 differences between them of over 0.2 eV (0.87 on average) were 58% off, and 86% had the right sign. So rev-vdW-DF2 missed our pass mark (0.2 eV and 25%, with differences under 50% off and 85% right in sign). RPBE met it. Trends between faces are barely tested. No measured case had a halogen, a precursor or a large ligand, or was on Mo or a silicide.", "A random 162 steps were searched again on PET-MAD alone, about three times as hard and from another seed. In rev-vdW-DF2 its top was over 0.1 eV lower (about 14% of a typical barrier) in 24, and that much higher in 11. Only 10 of the lower ones were converged saddles that lead to the products, and those were at most 0.5 eV lower.", "As a test of the program alone, VASP made r²SCAN+rVV10 single points on the same structures for 1099 steps of smaller fragments without spin. Its barriers differed from our DFT code's by a mean 0.004 eV (0.6% of their mean size), and by at most 0.03."], "outcome": "The top is a saddle that was converged on DFT's forces, with a negative curvature along its mode. DFT relaxations from its two sides gave the structures before and after it. Those could stop at 0.05 eV/Å, so either may be a shelf and no true minimum. The saddle's mode hardly changes the reacting Si–H distance, so it's mainly another motion, such as a turn, a slide or an approach to the slab.", "top_above_the_reactants_eV": {"rev-vdW-DF2": 0.34, "r²SCAN+rVV10": 0.24, "optB88-vdW": 0.38, "RPBE": 0.38, "range": "0.14 eV, 42% of their mean size (0.14 eV without RPBE)"}, "top_above_the_free_molecule_eV": {"rev-vdW-DF2": -0.05, "r²SCAN+rVV10": -0.15, "optB88-vdW": -0.07, "RPBE": 0.54, "range": "0.69 eV, 341% of their mean size (0.10 eV without RPBE)", "signs": "differ, but only by RPBE's"}, "reaction_energy_eV": {"rev-vdW-DF2": -1.11, "r²SCAN+rVV10": -1.37, "optB88-vdW": -0.95, "RPBE": -0.91, "range": "0.46 eV, 42% of their mean size (0.42 eV without RPBE)", "signs": "agree"}, "rates": {"about": "By transition-state theory, at kT/h over the highest in free energy of the top and the two sides, with no tunnelling, diffusion or count of equivalent paths. Where two fragments meet, a constant is per site, and is to be multiplied by both coverages. The adsorbate's atoms vibrate harmonically on a rigid slab, with imaginary modes and those under 50 cm⁻¹ raised to that, which understates the entropy of what is loosely bound.", "°C": [200, 300, 400], "forward": {"rev-vdW-DF2_zero_point_change_to_the_top_eV": -0.04, "rev-vdW-DF2_prefactor_over_the_top_at_300_°C_per_s": "2.0e+12", "log10_rate_constant_per_s": {"rev-vdW-DF2": [9.2, 9.7, 10.1], "r²SCAN+rVV10": [10.2, 10.6, 10.8], "optB88-vdW": [8.7, 9.4, 9.8], "RPBE": [8.7, 9.4, 9.8], "range": [1.5, 1.2, 1.0], "range_without_RPBE": [1.5, 1.2, 1.0]}}, "backward": {"rev-vdW-DF2_zero_point_change_to_the_top_eV": -0.01, "rev-vdW-DF2_prefactor_over_the_top_at_300_°C_per_s": "3.3e+13", "log10_rate_constant_per_s": {"rev-vdW-DF2": [-1.9, 0.9, 2.8], "r²SCAN+rVV10": [-3.6, -0.6, 1.5], "optB88-vdW": [-0.6, 1.9, 3.7], "RPBE": [-0.1, 2.3, 4.0], "range": [3.5, 2.9, 2.5], "range_without_RPBE": [3.0, 2.5, 2.2]}}, "from_the_gas": {"about": "Of an ideal gas that is trapped at every collision, and then either leaves or takes this step, on 15 sites a nm².", "collisions_per_site_and_s_at_10_Pa": [6400.0, 5800.0, 5400.0], "log10_chance_per_collision": {"rev-vdW-DF2": [-2.7, -2.7, -2.6], "r²SCAN+rVV10": [-1.7, -1.8, -1.9], "optB88-vdW": [-2.5, -2.5, -2.4], "RPBE": [-9.0, -7.9, -7.1], "range": [7.3, 6.1, 5.2], "range_without_RPBE": [1.0, 0.9, 0.7]}}}, "in_rev-vdW-DF2": {"apart": {"SiH3I*": "no bond to the slab", "H*": "H to 1 Co and 1 Si", "SiH2I*": "Si to 1 Co and 1 Si"}, "along_the_path": {"before": {"eV_against_the_top_on_the_structures_mesh": -0.31, "parting_Si1–H4_Å": 1.49, "bonded": "no bond to the slab"}, "top": {"eV_against_the_top_on_the_structures_mesh": 0.0, "parting_Si1–H4_Å": 1.53, "bonded": "no bond to the slab"}, "after": {"eV_against_the_top_on_the_structures_mesh": -0.84, "parting_Si1–H4_Å": 2.12, "bonded": "Si to 1 Co and 2 Si; H to 1 Co and 1 Si; I to 1 Si"}}, "at_the_top": {"bonds_to_the_slab_Å": "none, and the nearest contact is 2.04 Å", "own_bonds_Å": {"Si1–H2": 1.49, "Si1–H3": 1.49, "Si1–H4": 1.53, "Si1–I5": 2.45}, "bader_charge_e": 0.01, "bader_charges_e": {"Si1": 2.4, "H2": -0.63, "H3": -0.63, "H4": -0.61, "I5": -0.52}, "work_function_eV": {"clean": 5.15, "with_it": 4.82}, "largest_move_of_a_slab_atom_Å": 0.11, "wavenumbers_cm-1": "80i 2 18 23 33 116 346 538 553 797 822 883 1726 2158 2185", "structure_Å": "Si1 0.00 0.00 2.97; H2 -1.39 0.46 3.25; H3 0.31 -1.30 3.62; H4 0.17 -0.14 1.46; I5 1.61 1.71 3.67"}}, "notes": ["SiH3I* is taken as it lands from the gas, with no full bond from its Si to the slab. A form with one may be much lower, and may be the one in which it lands on another face.", "In RPBE the reactant lies above the free molecule at this structure, so that method's rates here mean little."], "run_times": ["a search for a fragment's poses with the learned potential PET-MAD (113 atoms): 358 s on 16 vCPUs (AMD EPYC).", "a search for a step's saddles with the learned potential PET-MAD (113 atoms): 4,260 s on 16 vCPUs (AMD EPYC).", "rev-vdW-DF2 search for a saddle and its ends in our DFT code, with the learned potential PET-MAD choosing the steps, 2 runs (113 atoms): 728 to 1,267 s each on 16 vCPUs (AMD EPYC).", "rev-vdW-DF2 relaxation of a slab in our DFT code (108 atoms): 32 s on 16 vCPUs (AMD EPYC).", "rev-vdW-DF2 single point on a slab in our DFT code, with a search for lower electronic states, 3 runs (108 to 113 atoms): 27 to 672 s each on 16 vCPUs (AMD EPYC).", "r²SCAN+rVV10 single point on a slab in our DFT code, with a search for lower electronic states, 2 runs (108 to 113 atoms): 159 to 260 s each on 16 vCPUs (AMD EPYC).", "optB88-vdW single point on a slab in our DFT code, with a search for lower electronic states, 2 runs (108 to 113 atoms): 43 to 59 s each on 16 vCPUs (AMD EPYC).", "RPBE single point on a slab in our DFT code, with a search for lower electronic states, 2 runs (108 to 113 atoms): 38 to 54 s each on 16 vCPUs (AMD EPYC).", "searches for saddles and their ends with a learned potential, and not DFT (113 atoms): 25 s on one shared H100.", "rev-vdW-DF2 force constants of an adsorbate by finite differences in our DFT code (113 atoms): 512 s on 16 vCPUs (AMD EPYC)."]}